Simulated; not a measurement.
{"material": "amorphous Hf₅₈Al₁₆La₁₃Ti₁₃ oxide", "family": "amorphous high-κ oxides", "design": {"base": "Hf", "second": "Al", "second_percent": 16, "third": "Ti", "third_percent": 13, "fourth": "La", "fourth_percent": 13, "nitrogen": 0}, "nominal_atomic_percent": {"Al": 5.6, "Hf": 20.32, "La": 4.55, "O": 64.97, "Ti": 4.55}, "method": "One cell of this glass, which learned potentials quenched from the melt and DFT then relaxed. One cell's values scatter about the glass's. Springs kept the hot anions from pairing. So fast a quench leaves more disorder than a real glass has, and the composition may really crystallise or unmix. VASP then calculated the cells in r²SCAN+rVV10 at one k-point, without spin. A cell counts as relaxed if no force is over 0.15 eV/Å. A learned potential proposes how the ions follow a strain or a field, and directions in which it slides are pinned. That can leave one cell's modulus a fifth too high. The moduli are Voigt's averages, an upper bound. Neighbours are counted within 1.32 times the cation's usual distance to its three nearest anions, and their means are over the cations. The mean bond length averages each kind of bond's median. The formation energy is from the elements' crystals and molecules, whose runs had their own cutoff and k-meshes, with no correction. The electrons' responses are plain r²SCAN's. The spectrum is of independent electrons on a finer mesh, with the empty bands raised by HSE06's shift. Tauc's line is fitted where α is 30,000 to 200,000 per cm, and no gap is given where it ends well below the cells' lowest transitions. The index is at 633 nm, from ε∞ in a finite field, with that spectrum's dispersion.", "check_against_measurements": {"summary": "Against measurements on dense films and bulk glasses of oxides and oxynitrides, this method's mean error, and its root-mean-square error in a change, were: density 1% low and 5% (45 cases); Young's modulus 18% low and 21% (29 cases); index 1% high and 3% (34 cases); dielectric constant κ 3% low and 37% (76 cases); Tauc gap 13% low and 23% (31 cases, and 1 with no value). Over amorphous materials of all sorts, they were 1% high and 2% for 50 bond lengths, and 1% high and 13% for 53 coordination numbers. No formation energy or thermal conductivity was compared.", "properties": {"density": {"bar": "met", "least_change_taken_as_resolved": "12%"}, "Young's modulus": {"bar": "missed, with an error in a change of 21% (23% among films), against a bar of 11% and 64% for predicting no change", "least_change_taken_as_resolved": "26%"}, "refractive index": {"bar": "missed, with an error in a change of 4.1% among films, against a bar of 3.5% and 19% for predicting no change", "least_change_taken_as_resolved": "7%"}, "dielectric constant κ": {"bar": "missed, with an error in a change of 37% (45% among films), against a bar of 15% and 90% for predicting no change", "least_change_taken_as_resolved": "57%"}, "Tauc gap": {"bar": "missed, with an error in a change of 23%, against a bar of 9% and 39% for predicting no change", "least_change_taken_as_resolved": "26%"}, "mean bond length": {"bar": "missed, with an error in a change of 2.7% among films, against a bar of 2% and 22% for predicting no change", "least_change_taken_as_resolved": "4%"}, "mean coordination number": {"bar": "missed, with an error in a change of 13% (15% among films), against a bar of 10% and 69% for predicting no change", "least_change_taken_as_resolved": "17%"}}}, "atoms_in_the_cell": {"Al": 6, "Hf": 20, "La": 4, "O": 65, "Ti": 5}, "density_g_per_cm3": 7.425, "youngs_modulus_gpa": 119.885, "mean_coordination": 5.914, "mean_bond_length_angstrom": 2.092, "formation_energy_ev_per_atom": -3.604, "static_dielectric_constant": 18.817, "refractive_index": 2.06, "tauc_gap_ev": 4.467, "bulk_modulus_gpa": 109.341, "shear_modulus_gpa": 45.505, "electronic_dielectric_constant": 4.116, "hse06_gap_between_levels_at_gamma_ev": 4.819, "failures": [], "structure_from_the_learned_potential": {"cubic_cell_side_angstrom": 10.781, "positions_angstrom": {"Al": [[4.275, 1.521, 3.254], [9.466, 3.931, 7.974], [6.629, 6.506, 9.094], [0.217, 4.326, 10.715], [10.499, 1.725, 0.456], [9.103, 9.149, 4.965]], "Hf": [[0.904, 6.042, 7.65], [5.557, 7.07, 3.503], [7.27, 8.71, 0.244], [3.104, 3.019, 0.375], [7.424, 0.536, 3.194], [0.951, 7.625, 4.391], [6.28, 9.464, 6.523], [7.866, 3.313, 0.088], [0.351, 4.434, 2.678], [5.173, 3.937, 8.849], [8.56, 0.566, 8.661], [1.529, 2.225, 8.146], [10.403, 7.233, 10.43], [5.136, 0.686, 9.64], [10.083, 9.469, 2.042], [8.507, 6.4, 2.282], [8.786, 5.639, 5.516], [0.795, 0.82, 3.793], [3.81, 9.506, 4.269], [8.85, 8.003, 7.906]], "La": [[3.862, 6.625, 0.592], [3.021, 4.33, 4.744], [2.58, 9.959, 1.123], [6.362, 3.836, 3.218]], "O": [[8.484, 7.681, 5.889], [8.341, 7.032, 9.71], [9.495, 4.033, 9.773], [8.195, 2.544, 8.018], [5.582, 2.687, 7.224], [3.987, 8.402, 2.561], [1.058, 2.824, 3.659], [8.951, 1.446, 10.464], [0.018, 9.009, 5.675], [4.566, 2.497, 4.7], [9.679, 8.019, 3.532], [9.689, 10.747, 3.777], [9.526, 5.128, 3.65], [6.831, 7.684, 2.045], [10.295, 5.743, 1.142], [5.959, 10.151, 10.741], [5.454, 8.535, 4.837], [1.165, 9.395, 3.194], [6.825, 7.909, 7.85], [4.299, 4.546, 10.616], [2.851, 0.485, 3.445], [8.618, 9.519, 9.591], [7.37, 2.211, 1.926], [1.052, 2.456, 10.249], [8.176, 10.153, 1.72], [9.062, 9.987, 7.108], [5.822, 7.319, 10.431], [1.555, 10.111, 8.104], [1.563, 5.901, 3.427], [0.186, 6.291, 5.74], [6.61, 0.128, 8.003], [6.098, 2.402, 10.042], [0.908, 0.765, 5.747], [10.761, 7.797, 8.497], [10.105, 3.213, 1.299], [5.451, 0.246, 3.052], [7.289, 6.098, 3.938], [3.415, 8.869, 10.055], [6.91, 4.737, 9.466], [2.439, 7.434, 7.919], [7.522, 10.002, 4.912], [4.655, 5.583, 2.563], [7.595, 4.843, 1.402], [7.403, 2.047, 4.67], [9.265, 3.676, 6.13], [0.539, 3.88, 7.811], [2.678, 8.182, 5.201], [1.723, 4.32, 1.083], [0.876, 5.716, 9.737], [6.979, 4.572, 5.835], [3.881, 0.351, 8.071], [2.717, 2.446, 6.496], [4.59, 6.069, 5.231], [4.737, 10.759, 5.68], [4.508, 8.561, 7.233], [3.574, 1.012, 0.168], [3.333, 2.865, 9.038], [0.668, 8.659, 0.585], [0.38, 0.53, 1.556], [4.086, 2.829, 2.14], [9.296, 5.751, 7.589], [2.661, 5.319, 6.788], [5.077, 5.872, 8.122], [9.099, 7.958, 1.066], [10.523, 1.103, 8.128]], "Ti": [[0.231, 10.37, 6.937], [3.979, 6.705, 6.84], [7.514, 2.936, 6.247], [4.302, 1.576, 6.511], [3.104, 9.143, 8.332]]}}, "structure_relaxed_by_dft": {"cubic_cell_side_angstrom": 10.758, "positions_angstrom": {"Al": [[4.289, 1.507, 3.235], [9.424, 3.943, 7.962], [6.604, 6.5, 9.069], [0.217, 4.306, 10.708], [10.476, 1.704, 0.464], [9.079, 9.159, 4.972]], "Hf": [[0.913, 6.01, 7.643], [5.54, 7.087, 3.475], [7.279, 8.691, 0.227], [3.098, 3.022, 0.369], [7.421, 0.532, 3.156], [0.929, 7.583, 4.41], [6.279, 9.434, 6.489], [7.837, 3.3, 0.063], [0.328, 4.403, 2.691], [5.152, 3.946, 8.805], [8.532, 0.57, 8.624], [1.532, 2.226, 8.115], [10.395, 7.208, 10.419], [5.125, 0.686, 9.594], [10.092, 9.43, 2.058], [8.491, 6.39, 2.27], [8.731, 5.642, 5.5], [0.82, 0.806, 3.805], [3.745, 9.472, 4.296], [8.837, 7.979, 7.885]], "La": [[3.821, 6.607, 0.572], [3.042, 4.308, 4.687], [2.599, 9.951, 1.136], [6.359, 3.839, 3.202]], "O": [[8.411, 7.692, 5.867], [8.318, 7.033, 9.705], [9.475, 4.044, 9.761], [8.169, 2.559, 8.018], [5.567, 2.678, 7.206], [3.965, 8.384, 2.576], [1.059, 2.809, 3.682], [8.94, 1.438, 10.424], [10.758, 8.954, 5.704], [4.584, 2.481, 4.679], [9.674, 7.989, 3.537], [9.691, 10.7, 3.806], [9.482, 5.104, 3.654], [6.838, 7.697, 2.039], [10.277, 5.724, 1.154], [6.004, 10.162, 10.696], [5.411, 8.518, 4.84], [1.205, 9.371, 3.252], [6.807, 7.91, 7.856], [4.281, 4.549, 10.574], [2.861, 0.486, 3.423], [8.643, 9.501, 9.544], [7.353, 2.206, 1.896], [1.038, 2.449, 10.221], [8.212, 10.139, 1.695], [9.013, 9.981, 7.053], [5.804, 7.307, 10.419], [1.521, 10.064, 8.156], [1.537, 5.864, 3.456], [0.138, 6.281, 5.765], [6.577, 0.141, 7.963], [6.06, 2.406, 10.011], [1.027, 0.671, 5.752], [10.741, 7.753, 8.483], [10.082, 3.189, 1.309], [5.458, 0.238, 3.022], [7.261, 6.096, 3.922], [3.467, 8.895, 10.045], [6.893, 4.736, 9.429], [2.454, 7.392, 7.98], [7.487, 9.984, 4.861], [4.657, 5.581, 2.538], [7.588, 4.838, 1.379], [7.414, 2.036, 4.638], [9.228, 3.683, 6.117], [0.521, 3.88, 7.789], [2.664, 8.105, 5.26], [1.721, 4.302, 1.105], [0.893, 5.684, 9.733], [6.935, 4.545, 5.797], [3.821, 0.393, 8.035], [2.708, 2.491, 6.464], [4.597, 6.058, 5.198], [4.699, 10.733, 5.657], [4.494, 8.566, 7.224], [3.558, 1.018, 0.142], [3.307, 2.894, 9.003], [0.713, 8.596, 0.631], [0.399, 0.517, 1.572], [4.082, 2.829, 2.137], [9.205, 5.75, 7.583], [2.646, 5.335, 6.726], [5.065, 5.872, 8.076], [9.102, 7.945, 1.064], [10.492, 1.113, 8.06]], "Ti": [[0.236, 10.326, 6.949], [3.96, 6.707, 6.784], [7.491, 2.919, 6.223], [4.28, 1.576, 6.49], [3.093, 9.106, 8.326]]}}, "run_times": ["melt and quench on the learned potential PET-MAD-S 1.6 (with VASP's single points, to correct its pressure), 6 runs (97 to 100 atoms): 6,806 to 8,189 s each on 4 vCPUs (AMD EPYC).", "r²SCAN+rVV10 relaxation in VASP, 6 runs (97 to 100 atoms): 324 to 3,213 s each on 16 vCPUs (AMD EPYC, Intel Xeon).", "r²SCAN response to a field in VASP, 4 runs (97 to 100 atoms): 2,064 to 2,753 s each on 16 vCPUs (AMD EPYC).", "r²SCAN+rVV10 force constants in VASP, 4 runs (97 to 100 atoms): 929 to 1,442 s each on 16 vCPUs (AMD EPYC).", "r²SCAN+rVV10 elastic constants in VASP, 6 runs (97 to 100 atoms): 1,057 to 3,816 s each on 16 vCPUs (AMD EPYC, Intel Xeon).", "HSE06 levels in VASP, 4 runs (97 to 100 atoms): 220 to 469 s each on 16 vCPUs (AMD EPYC, Intel Xeon).", "r²SCAN optical spectrum in VASP, 4 runs (97 to 100 atoms): 1,136 to 1,604 s each on 16 vCPUs (AMD EPYC)."]}